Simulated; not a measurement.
{"formula": "Sr4Bi2Sb", "space_group": "I-42d", "property": "electric field gradients and quadrupole couplings", "method": {"name": "r²SCAN+rVV10", "program": "dft", "known_error": "In our tests on 74 crystals, 83 quadrupole couplings of various elements lay typically 10% from the measured ones, and within 25% four times in five, though small ones can be far off."}, "notes": ["The gradients are for atoms at rest. Vzz is the tensor's principal value of largest size. A coupling is the size of eQVzz/h, for the isotope's tabulated quadrupole moment Q (Stone, IAEA, INDC(NDS)-0833, 2021, and for Bi arXiv:2503.19488). The gradients are calculated with harder PAW data than usual, which can change the gradients at elements other than Bi by about a tenth.", "Spin–orbit coupling is left out, which can move the gradients at and beside Bi and Sb. In our tests it moved some heavy elements' by next to nothing, and Bi's in Bi₂Se₃ by over half."], "caution": "Some of these results are doubtful; see the notes after them.", "values": {"sites": {"Sr": {"Vzz_1e21_V_per_m2": -1.92, "asymmetry": 0.25, "isotope": "87Sr", "quadrupole_coupling_size_MHz": 14.1, "highest_NQR_line_MHz": 2.34}, "Bi": {"Vzz_1e21_V_per_m2": -14.2, "asymmetry": 0.46, "Vzz_axis": "at 28° to its shortest bond (to Sr)", "isotope": "209Bi", "quadrupole_coupling_size_MHz": 145, "highest_NQR_line_MHz": 23.8}, "Sb": {"Vzz_1e21_V_per_m2": 5.33, "asymmetry": 0.0, "isotope": "121Sb", "quadrupole_coupling_size_MHz": 70.0, "highest_NQR_line_MHz": 21.0}}}, "structure": {"cell": {"a": 10.033, "c": 10.082}, "sites": [["Sr", "16e", 0.0719, 0.1786, 0.2991], ["Bi", "8d", 0.378, 0.25, 0.125], ["Sb", "4a", 0, 0, 0]], "relaxed_in": "r²SCAN+rVV10", "starting_structure": "a calculated one from the Alexandria database"}, "ground_state": {"method": "r²SCAN+rVV10", "program": "dft", "energy_above_hull_meV_per_atom": 25, "magnetic_order": "none"}, "notes_on_the_results": {"notes": ["By Löwdin's projections, Bi's p orbital along the axis of Vzz holds 1.32 electrons, and the two across it 1.27 each on average. These counts move charge from anions to cations, so they compare only between sites with like neighbours, and to about 0.03 electron. In our tests an imbalance of under 0.2 electron followed the gradient poorly.", "At Sr and Sb, a coarser mesh of k-points may change the gradient by up to a quarter, or by 0.04 × 10²¹ V/m² where it is small.", "The remaining notes are on the crystal's structure and ground state.", "Spin–orbit coupling takes the ground state's density of states at the Fermi level from 0.79 to 0.44 per eV per atom. So large a change may come from a sharp peak, and is then unreliable."]}, "run_times": {"this_property": ["r²SCAN+rVV10 single point with electric field gradients, 2 runs (14 atoms, 800 eV cutoff): 48 s (192 k-points) and 80 s (8×8×8 k-mesh) on 16 vCPUs (AMD EPYC).", "r²SCAN+rVV10 single point (14 atoms, 192 k-points): 32 s on 16 vCPUs (AMD EPYC).", "Together these used 43 vCPU-minutes."]}}